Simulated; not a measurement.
{"formula": "Tl2BiSbS4", "space_group": "Imma", "property": "plasma frequency and Fermi velocity", "method": {"name": "r²SCAN+rVV10", "program": "The DFT code and BoltzTraP2 26.3.1", "known_error": "In our tests on 28 metals, its plasma frequencies missed the measured ones by 13% in the median and were mostly too high, most of all in the magnets Fe and FeSn, at 1.7 and 2.6 times the measured."}, "caution": "Some of these results are doubtful; see the notes after them.", "values": {"plasma_frequency_eV": null, "rms_fermi_velocity_1e5_m_per_s": null, "resistivity_times_mean_free_path_1e-16_ohm_m2": null}, "structure": {"cell": {"a": 8.311, "b": 8.411, "c": 11.825}, "sites": [["Tl", "4a", 0, 0, 0], ["Tl", "4c", 0.25, 0.25, 0.25], ["Bi", "4b", 0, 0, 0.5], ["Sb", "4d", 0.25, 0.25, 0.75], ["S", "8h", 0, 0.0268, 0.7402], ["S", "8i", 0.2301, 0.25, 0.5137]], "relaxed_in": "r²SCAN+rVV10", "starting_structure": "a calculated one from the Alexandria database"}, "ground_state": {"method": "r²SCAN+rVV10", "program": "dft", "energy_above_hull_meV_per_atom": 45, "magnetic_order": "none"}, "notes_on_the_results": {"notes": ["BoltzTraP2 interpolated the bands from 12996 irreducible k-points. The sums over the Fermi surface are at 300 K, without spin–orbit coupling. The plasma frequency is Drude's, unscreened. All electrons are taken to have one mean free path λ, which isn't calculated. Correlations that make electrons heavier are left out. The figures below failed a check, so they are only a guide, and aren't given as values.", "The plasma frequency is 0.34 eV along b, 0.30 along c and 0.28 along a, with a root mean square of 0.31. The root-mean-square velocity is 3.01 × 10⁵ m/s. On their own k-mesh, these sums have 0.010 states per eV and atom at the Fermi level.", "The resistivity times λ is 1400 × 10⁻¹⁶ Ω m² along b, 1900 along c and 2000 along a, with a harmonic mean of 1700. A product of over 999 isn't given as a value, since it is only rough, and the k-mesh's noise can make it far too low.", "With under 0.02 states per eV and atom at the Fermi level the sums are unsure, since the k-meshes may miss or misjudge such small pockets of carriers. The valence and conduction bands overlap by next to nothing, if at all, so the number of carriers depends strongly on the temperature.", "The remaining notes are on the crystal's structure and ground state.", "The ground state's bands, in r²SCAN+rVV10, touch or overlap only slightly, and that functional can close a real gap."]}, "run_times": {"this_property": ["r²SCAN+rVV10 single point with band energies, 25 runs (16 atoms, 5×5×5 k-mesh): from 10 s (bands at 38 k-points) to 2.5 min (bands at 1,444 k-points) on 16 vCPUs, summing to 31 min.", "BoltzTraP2, band interpolation and Boltzmann transport, 5 runs (16 atoms, 6 bands): from 2 s (38 irreducible k-points) to 13 s (1,530 irreducible k-points) on 4 vCPUs (AMD EPYC), summing to 24 s.", "BoltzTraP2, band interpolation and Boltzmann transport, 2 runs (16 atoms, 6 bands): 52 s (4,505 irreducible k-points) and 12 min (12,996 irreducible k-points) on 32 vCPUs.", "Together these used 15 vCPU-hours."]}}